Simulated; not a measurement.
{"formula": "Ca4YMg5", "space_group": "P4/mmm", "property": "orbital make-up of the electronic states", "method": {"name": "r²SCAN, with Löwdin's projections of the states", "program": "our DFT code", "known_error": "In our tests on 61 crystals, our DFT code and VASP agreed within 0.05 eV on a centre and 1 point on a share nine times in ten, but another choice of orbitals often changes a share by 10 to 60% of itself, and typically moves a centre by 0.1 eV, or by 0.3 for an early metal's d and 0.7 for a metal's p."}, "notes": ["Our DFT code projects the states on free atoms' orbitals, made orthogonal by Löwdin's method, and our own script averages over energy, so counts and shares are approximate.", "A shell's centre is the mean energy of the middle 80% of its filled states, over all its element's atoms, and its marks are the means around their 10% and 90% points. Its count includes its share of the bonds, so a formally empty shell has one too.", "Energies are from the Fermi level, and states are counted down to −17 eV. A shell may have gaps between its marks, so its centre is a mean and needn't be a level. Weight in a distant band can pull a mark far out, and the centre too.", "Densities of states are of both spins, and are converged to about 5%, except beside narrow peaks and in dips. Those at the Fermi level are averaged over about 0.1 eV, so beside a steep edge they take in its tail.", "The empty d shell of Ca is projected on for the shares, and not for the counts.", "The d shells of Ca and Y are wide enough to take in part of the neighbours' states, so their weight in the filled states and at the Fermi level can be too high."], "caution": "Some of these results are doubtful; see the notes after them.", "structure": {"cell": {"a": 3.908, "c": 20.017}, "sites": [["Ca", "2g", 0, 0, 0.194], ["Ca", "2g", 0, 0, 0.3982], ["Y", "1a", 0, 0, 0], ["Mg", "1d", 0.5, 0.5, 0.5], ["Mg", "2h", 0.5, 0.5, 0.0916], ["Mg", "2h", 0.5, 0.5, 0.2968]], "relaxed_in": "r²SCAN", "starting_structure": "a calculated one from the Alexandria database"}, "values": {"filled_shells": {"Y 4d": {"electrons_per_atom": 2.6, "centre_eV": -1.03, "lower_mark_eV": -2.6, "upper_mark_eV": -0.2}}, "states_at_the_fermi_level_per_eV_per_atom": 0.75, "mean_states_per_eV_per_atom_in_ranges_from_the_fermi_level": {"−1.5 to 0 eV": 0.65, "−0.3 to 0 eV": 0.88, "0 to 0.3 eV": 0.68, "0 to 1.5 eV": 0.66}, "shares_at_the_fermi_level_percent": {"Ca 3d": 42, "Y 4d": 16, "the rest": 43}, "states_at_the_fermi_level_per_eV_per_atom_of_its_element": {"Ca 3d": 0.79, "Y 4d": 1.19}}, "ground_state": {"method": "r²SCAN", "program": "our DFT code", "energy_above_hull_meV_per_atom": 17, "magnetic_order": "ferromagnetic", "kind_of_order_is_decided_in_this_method": false}, "notes_on_the_results": {"notes": ["Within 1.5 eV of the Fermi level the density of states, per eV and atom and averaged over about 0.1 eV, is highest (0.98) at −0.30 eV. Within 1.5 eV of the Fermi level it is lowest (0.39) at the lower end of that range.", "The rest of the states lies in shells that aren't named, such as most elements' outer s, or in no orbital, as between the atoms. At the Fermi level it is so large that the named shells are a poor description. Most metals' empty p shells aren't projected on, so their neighbours' counts and shares take in part of that weight.", "The remaining notes are on the crystal's structure and ground state.", "The magnetic order is undecided, since the lowest states are too close to rank with confidence. DFT often gives a metal weak moments that the real one lacks, so this one's may not be real."]}, "run_times": {"this_property": ["Our DFT code, r²SCAN single point with density of states, 4 runs (10 atoms, 1,156-point k-mesh for the density of states, spin-polarised): from 36 s (243 k-points) to 59 s (588 k-points) on 16 vCPUs (AMD EPYC), summing to 3.3 min.", "Of these, the runs added for the analysis of the shells (methods run: r²SCAN) used 27 vCPU-minutes.", "Of these, the runs added for the analysis of the Fermi level (methods run: r²SCAN) used 25 vCPU-minutes.", "A calculation may also rest on runs that weren't added for it."]}}